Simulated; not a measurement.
{"what": "Modifying a surface, as before an etch: added F, on bare Si(100), with buckled dimers (p(2×2))", "coverage": "10 F atoms in the cell, which is 8.5 per nm², or 5/4 for each (1×1) cell of the unreconstructed face", "series": "The coverage changes, through 2, 4, 6, 8, 10, 12, 16 and 20 in the cell.", "method": "Plane-wave PAW DFT in our DFT code, with a smooth cutoff centred on 570 eV, a Γ-centred 3×3 mesh, a dipole correction, and Gaussian smearing of 0.02 eV, extrapolated to zero. Slabs and gases were relaxed in r²SCAN+rVV10. RPBE, rev-vdW-DF2 and HSE06 are single points on the r²SCAN+rVV10 structures and lattice, and of those only rev-vdW-DF2 has dispersion. The cell keeps the untreated lattice, so a modified layer can be strained. Energies have no zero-point, thermal or spin–orbit terms, and none is a barrier. Each slab's energy had a search for lower electronic states, spin-polarised ones included (a lighter one in HSE06). Each gas is the lowest of a few shapes, in each functional's own lowest spin, which needn't be the measured ground state.", "starting_surface": "H₁₆Si₅₆, over 118.2 Å². The slab was cut from the bulk crystal, with 7 atomic layers and an H-capped back. The lowest 2 layers and their H are held. The p(2×2) buckling stands in for the real face's closely related c(4×2).", "search": "Basin hopping with short anneals, on the learned potentials PET-MAD-XS and PET-MAD-S (1.6), which have no spin, tried 7,767 structures, with the added atoms on the surface, in its bonds and beneath it. From the lowest, 200 more were tried on another learned potential. The lowest structures on like materials and with other added elements were also tried here, first on a learned potential. The surface's own atoms could move, but none was added or lost. A structure didn't count if a molecule had come off, if two like added atoms had bonded, if one lay among the held atoms, or if it stood over 6 Å above the starting top. DFT calculated 20 of them and relaxed 3, with PET-MAD-S choosing the optimiser's steps. The lowest in this cell needn't be the real surface's form, nor one that it can reach.", "known_errors": "This kind's check against measurements passed for structures, and missed for energies and levels. In r²SCAN+rVV10, 25 bond lengths of adatoms on metals, Si and Ge were off by a mean 1.3% (0.03 Å), and the commonest site was right in all 30 layers, though for I on Ni(100) the lowest structure was a rebuilt one, and not the measured overlayer. It overbound H, O, Cl and I on metals by a mean 12% of the bond to the free atom (0.41 eV in 14 cases, against a mark of 8%), and by 28% in the four with a halogen. On those 14, rev-vdW-DF2 erred by 12% and RPBE by 5%. They take the lowest calculated coverage, which can be below the measured one. In r²SCAN+rVV10, eight changes of a work function, ionisation energy or electron affinity were off by a mean 38% (0.51 eV, against a mark of 25%), and 11 of 12 measured signs were right. The largest error was 87% (2.6 eV), for O on diamond, where the search found a rebuilt layer that the real surface needn't have. No binding energy was checked on a semiconductor. Against nine measured enthalpies of reactions among main-group gases, the bare electronic energies were off by a mean 2% (0.16 eV) in r²SCAN+rVV10, 8% in RPBE, 5% in rev-vdW-DF2 and 2% in HSE06. Against four of tungsten's fluorides, which also lack spin–orbit coupling, r²SCAN+rVV10 overbound by a mean 7% (0.9 eV). Removal energies haven't been checked against measurements, and aren't etch rates. They can jump by several eV between coverages, with how well the hole heals. Of about 1,600 whose remaining atoms another calculation also reached, a fifth were over 10% lower with the rest in its lowest known form. RPBE's removal energies can be far below the others'. In one test each on Si, TiN and HfO₂, relaxing the slabs in RPBE at its own volume raised them by 1, 5 and 19% (up to 0.65 eV), which closed under a fifth of that difference. A second search, twice as hard and from another seed, ended over 0.05 eV a cell above or below the first in 3 of 78 plain overlayers, and in 33 of 76 rebuilt layers. Those 33 differed by a median 3% of the mean reaction energy (0.04 eV), and four by over 10%. On the same structures and one k-point, VASP differed from our DFT code by a mean 0.7% in both 173 reaction energies (0.01 eV) and 100 removal energies (0.03 eV). Lower structures can still have been missed. A rebuilt layer's shift of levels depends on the structure that its search ended in, which all the methods share. In 76 such layers a second search moved it by a mean 22% (0.24 eV) in r²SCAN+rVV10, and by up to 2 eV, with a change of sign. It moved 78 plain overlayers' shifts by a mean 4%, and seven of those by 0.05 to 0.5 eV.", "lowest_structure_in_r²SCAN+rVV10": "Back bonds broken in the cell: 1. Added atoms that lie beneath a neighbour: 0. Atoms other than H, N, O, S and halogens that lie over 1.2 Å from the starting places that they best match: 1 Si (up to 1.3 Å).", "reaction_energies_eV (negative is downhill)": [{"reaction": "1/2 F₂(g) → F(surface)", "mean_from_the_starting_surface": {"r²SCAN+rVV10": -4.75, "RPBE": -4.23, "rev-vdW-DF2": -4.48, "HSE06": -4.63}, "methods_on_its_sign": "they agree", "mean_from_8_to_10_in_the_cell": {"r²SCAN+rVV10": -4.27, "RPBE": -3.62, "rev-vdW-DF2": -4.0, "HSE06": -4.04}}, {"reaction": "F(g) → F(surface)", "mean_from_the_starting_surface": {"r²SCAN+rVV10": -5.61, "RPBE": -5.21, "rev-vdW-DF2": -5.65, "HSE06": -5.41}, "methods_on_its_sign": "they agree"}, {"reaction": "HF(g) → F(surface) + 1/2 H₂(g)", "mean_from_the_starting_surface": {"r²SCAN+rVV10": -1.94, "RPBE": -1.53, "rev-vdW-DF2": -1.76, "HSE06": -1.73}, "methods_on_its_sign": "they agree"}], "taking_off_an_atom": {"about": "The energy to take one atom of the surface into the gas, alone or with ligands from within 5 Å. PET-MAD-S ranked up to 12 unlike atoms that have enough within that reach, mostly with only their own and the nearest others, and DFT relaxed what the easiest of those left behind. That had no further search, so each value is an upper bound on its reaction's energy in this cell. A lone atom was taken from a modified site. Bonds and moves are net changes, since a like atom can drop into the hole. Only these products were tried.", "from_this_surface": [{"leaves_as": "SiF₂(g)", "its_unpaired_electrons_in_r²SCAN+rVV10": 0, "energy_eV": {"r²SCAN+rVV10": 3.31, "RPBE": 1.95, "rev-vdW-DF2": 2.64, "HSE06": 2.91}, "methods_on_the_sign": "they agree", "bonds_cut": {"Si–Si": 2}, "its_ligands": "It had 2 of its 2 ligands already.", "atoms_tried": 8, "largest_move_of_the_rest_Å": 0.71}, {"leaves_as": "SiF₄(g)", "its_unpaired_electrons_in_r²SCAN+rVV10": 0, "energy_eV": {"r²SCAN+rVV10": 3.4, "RPBE": 2.33, "rev-vdW-DF2": 3.15, "HSE06": 3.14}, "methods_on_the_sign": "they agree", "bonds_cut": {"Si–Si": 2, "Si–F": 2}, "its_ligands": "It had 2 of its 4 ligands, and took 2 from other atoms.", "atoms_tried": 6, "largest_move_of_the_rest_Å": 0.77, "with_the_rest_in_its_lowest_known_form": {"about": "Another calculation reached a lower structure of the remaining atoms, from another starting surface on the same held atoms. Getting there from this one may take several hops, which weren't calculated.", "energy_eV": {"r²SCAN+rVV10": 3.15, "RPBE": 1.82, "rev-vdW-DF2": 2.64, "HSE06": 2.7}}}], "from_the_starting_surface": [{"leaves_as": "Si(g)", "its_unpaired_electrons_in_r²SCAN+rVV10": 2, "energy_eV": {"r²SCAN+rVV10": 6.2, "RPBE": 5.56, "rev-vdW-DF2": 5.83, "HSE06": 6.2}, "methods_on_the_sign": "they agree", "bonds_cut": {"Si–Si": 3}, "atoms_tried": 4, "largest_move_of_the_rest_Å": 0.83}]}, "the_modified_layer": {"about": "All in r²SCAN+rVV10, as means over each group. For the surface's own atoms, two numbers are the values before and after the modification. Bonds are judged by distance. A back bond joins two of the starting surface's atoms, other than H and terminal groups, and counts as broken once it's 25% longer or another atom has gone into it. ICOHP (more negative for a stronger covalent bond, and not a bond energy) and the bond order ICOBI come from our DFT code's own, still provisional projection, and compare only between bonds of the same elements. Bader's charges are left out where their basins are in doubt. Löwdin's depend on the projection, and show only trends.", "added_atoms": [{"atoms": "10 F, bonded to 1 Si", "height_over_those_Å": 1.27, "Bader_charge_e": -0.87, "Löwdin_charge_e": -0.46, "F–Si": {"length_Å": 1.596, "ICOHP_eV": -8.29, "ICOBI": 0.67}}], "lowest_and_highest_added_atom_over_the_starting_top_Å": [0.22, 1.25], "mean_distance_to_the_nearest_like_added_atom_Å": {"F": 2.95}, "the_surface's_atoms": [{"atoms": "6 Si, bonded to 1 F of the added atoms", "rise_Å": 0.09, "Bader_charge_e": [-0.01, 0.92], "change_of_Löwdin_charge_e": 0.64, "back_bonds_an_atom": {"before": 3.0, "kept": 3.0}, "kept_back_bonds": {"to": "Si", "length_Å": [2.352, 2.375], "ICOHP_eV": [-5.59, -5.52], "ICOBI": [1.001, 0.875]}}, {"atoms": "2 Si, bonded to 2 F of the added atoms", "rise_Å": 0.13, "Bader_charge_e": [-0.02, 1.57], "change_of_Löwdin_charge_e": 1.19, "back_bonds_an_atom": {"before": 3.0, "kept": 2.0, "broken": 1.0}, "kept_back_bonds": {"to": "Si", "length_Å": [2.358, 2.346], "ICOHP_eV": [-5.47, -5.85], "ICOBI": [0.93, 0.873]}}], "broken_back_bonds_in_the_cell": 1}, "levels_eV": {"about": "The edges are the highest filled and lowest empty levels on the mesh, from the vacuum over the top face. The whole slab's are often states of its untreated back. They are a thin slab's, which may be surface states, and aren't the bulk's ionisation energy or electron affinity.", "edges": {"r²SCAN+rVV10": {"before": {"whole_slab": [-5.34, -4.99]}, "after": {"whole_slab": [-6.7, -5.47]}}, "HSE06": {"before": {"whole_slab": [-5.5, -4.79]}, "after": {"whole_slab": [-7.08, -5.4]}}}, "rise_of_the_vacuum_level_over_the_held_atoms'_potential": {"r²SCAN+rVV10": 1.2, "RPBE": 1.19, "rev-vdW-DF2": 1.25, "HSE06": 1.36}}, "other_structures": {"others_that_r²SCAN+rVV10_relaxed_to_within_0.01_to_0.2_eV_a_cell": 0}, "structure": {"about": "Relaxed in r²SCAN+rVV10, in Cartesian Å, and without its 48 deepest atoms.", "cell": [[10.872, 0.0, 0.0], [0.0, 10.872, 0.0], [0.0, 0.0, 29.0]], "added": ["F 8.38 10.65 12.47", "F 10.65 8.38 12.47", "F 5.55 8.05 12.45", "F 2.61 0.10 12.45", "F 0.10 2.61 12.45", "F 8.05 5.55 12.45", "F 3.16 4.99 12.34", "F 4.99 3.17 12.34", "F 6.65 1.50 11.45", "F 1.50 6.66 11.44"], "others": ["Si 2.58 5.57 10.99", "Si 5.57 2.59 10.99", "Si 5.95 7.67 10.95", "Si 2.20 0.49 10.95", "Si 0.49 2.20 10.95", "Si 7.67 5.95 10.95", "Si 8.66 10.36 10.93", "Si 10.36 8.67 10.93", "Si 6.85 9.46 9.73", "Si 9.56 1.30 9.73", "Si 9.46 6.85 9.73", "Si 1.30 9.56 9.73", "Si 4.14 6.78 9.72", "Si 4.01 1.37 9.72", "Si 1.37 4.01 9.72", "Si 6.78 4.14 9.72", "Si 2.73 8.18 8.44", "Si 5.43 10.85 8.44", "Si 10.84 5.43 8.44", "Si 8.18 2.73 8.44", "Si 5.41 5.41 8.30", "Si 2.75 2.75 8.30", "Si 0.01 0.01 8.27", "Si 8.15 8.15 8.27"]}, "second_search": {"method": "A random sample of series was searched again, twice as hard and from another seed, with the same DFT. The rest of this record is the first search's.", "lowest_structure_in_r²SCAN+rVV10": "Back bonds broken in the cell: 1. Added atoms that lie beneath a neighbour: 0. Atoms other than H, N, O, S and halogens that lie over 1.2 Å from the starting places that they best match: 1 Si (up to 1.3 Å).", "mean_energy_of 1/2 F₂(g) → F(surface), eV": {"r²SCAN+rVV10": -4.75, "RPBE": -4.23, "rev-vdW-DF2": -4.48}, "rise_of_the_vacuum_level_eV": {"r²SCAN+rVV10": 1.2, "RPBE": 1.19, "rev-vdW-DF2": 1.25}}, "run_times": ["r²SCAN+rVV10 relaxation of the starting surface in our DFT code, with other functionals' single points (72 atoms): 426 s on 16 vCPUs (AMD EPYC).", "r²SCAN+rVV10 relaxations of a gas in our DFT code, with other functionals' single points, 7 runs (1 to 5 atoms): 29 to 1,851 s each on 8 vCPUs (AMD EPYC).", "r²SCAN+rVV10 relaxations with the treatment undone, in our DFT code (72 atoms): 396 s on 16 vCPUs (AMD EPYC).", "r²SCAN+rVV10 relaxations of the surfaces that products leave behind, in our DFT code, with other functionals' single points, 2 runs (71 to 77 atoms): 1,084 to 2,794 s each on 16 vCPUs (AMD EPYC).", "HSE06 single points in our DFT code, from r²SCAN+rVV10's states, 2 runs (71 to 82 atoms): 52 to 73 s each on one H200.", "basin hopping on the learned potentials PET-MAD-XS and PET-MAD-S (1.6), 4 runs (82 atoms): 836 to 2,573 s each on 16 vCPUs (AMD EPYC, Intel Xeon).", "random changes to structures, with no calculation, 2 runs: 4 to 7 s each on 4 vCPUs (AMD EPYC).", "relaxations with a learned potential, and not DFT, 5 runs (82 atoms): 1 to 23 s each on one shared H100.", "r²SCAN+rVV10 relaxations of a coverage's candidates in our DFT code, with other functionals' single points, 2 runs (82 atoms): 1,008 to 1,135 s each on 16 vCPUs (AMD EPYC)."]}